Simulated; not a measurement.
{"formula": "SrZrBr6", "space_group": "C2/m", "property": "spin–orbit splittings at the band edges", "method": {"name": "r²SCAN with spin–orbit coupling", "program": "dft", "known_error": "In our tests on 11 semiconductors with no atom heavier than tellurium, r²SCAN's split-off energies were typically 5% under the measured ones (in Carrier and Wei, arXiv:cond-mat/0403409), while its gaps are usually too narrow, and its spin splittings have had only one test against measurement (Sakano et al., arXiv:1205.3005)."}, "notes": ["The bands, and so the gap, were made self-consistent with spin–orbit coupling, with no atom moved.", "The crystal has an inversion, which with time reversal keeps every level twofold, so no band's spins are split.", "Coordinates of k are in the reciprocal axes of the conventional cell.", "The remaining notes are on the crystal's structure and ground state.", "The gap of a halide in r²SCAN+rVV10 is typically 25 to 35% too narrow, by our tests."], "caution": "Some of these results are doubtful; see the notes after them.", "values": {"r²SCAN_gap_without_the_coupling_eV": 2.95, "r²SCAN_gap_with_the_coupling_eV": 2.83, "valence_top_at": "Γ", "conduction_bottom_at": "zone-boundary point k = (0, 1, 0)", "valence_spin_splitting_meV": 0, "valence_spin_splitting_coefficient_α_eV_Å": 0, "conduction_spin_splitting_meV": 0, "conduction_spin_splitting_coefficient_α_eV_Å": 0}, "structure": {"cell": {"a": 7.147, "b": 11.414, "c": 6.908, "beta": 106.28}, "sites": [["Sr", "2a", 0, 0, 0], ["Zr", "2d", 0, 0.5, 0.5], ["Br", "4i", 0.2475, 0, 0.7099], ["Br", "8j", 0.2023, 0.3349, 0.7355]], "relaxed_in": "r²SCAN+rVV10", "starting_structure": "a calculated one from the Alexandria database"}, "ground_state": {"method": "r²SCAN+rVV10", "program": "dft", "energy_above_hull_meV_per_atom": 41, "magnetic_order": "none"}, "notes_on_the_results": {"notes": ["Without the coupling, the valence edge at Γ has three levels within 194 meV. With it, the second pair of levels there lies 182 meV lower than the first, and the third 262 meV lower. The closest fit to one threefold level has a split-off energy of 111 meV. That doesn't count as a value, since without the coupling another level lies only 50 meV beyond them, and may be among those pairs.", "Without the coupling, the conduction edge isn't a threefold level that lies clear of the other bands, so it gets no split-off energy."]}, "run_times": {"this_property": ["r²SCAN single point, 2 runs (8 atoms): 7 s (32 k-points) and 15 s (160 k-points) on 4 vCPUs (Intel Xeon).", "r²SCAN single point with band energies, 2 runs (8 atoms, 32 k-points): 17 s (bands at 51 k-points) and 27 s (bands at 64 k-points) on 4 vCPUs (Intel Xeon).", "r²SCAN+SOC single point with band energies (8 atoms, 32 k-points, with a search for the band edges over many further k-points): 16 s on 16 vCPUs (Intel Xeon).", "Together these used 8.7 vCPU-minutes."]}}